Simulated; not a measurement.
{"material": "amorphous SiO₂/largely crystalline HfO₂ with an oxide layer of 75% Pb and 25% Ta", "family": "dipole layers between amorphous silica and largely crystalline hafnia", "design": {"dopant": "Pb", "codopant": "Ta", "share": 25}, "added_cations_1e14_per_cm2": {"Pb": 5.44, "Ta": 1.81}, "method": "Learned potentials made this structure. NEP89 quenched the two films, and PET-MAD relaxed them, and then, with every mass set to 25 u, melted the middle of the stack at 5000 K, held it at 3200 K for 4.5 ps, cooled it to 1400 K in 9 ps and then to 100 K, and relaxed it. r²SCAN at 500 eV (PAW, Γ point, dipole correction) then relaxed it for up to 12 steps, towards 0.12 eV/Å. Atoms tagged 0 stayed where the potentials put them, and those tagged 2 moved as one body. The undoped stacks' and crystalline oxides' values were calculated beforehand in the DFT code, with the same PAW files. A threshold shift is the vacuum step of a blank, which is the same stack with a layer of HfO₂, less this stack's.", "check_against_measurements": "This method missed its check: for six elements, differences between mean shifts were 0.32 V off, where 0.25 was allowed and predicting no change gives 0.44. That supports a large change's direction, and not its size. The other quantities are unchecked. No measured shift was compared for Pb.", "limits": "There is no silicon channel, gate metal or fixed charge, and the layer was put at the interface by hand. The potentials have no explicit long-range electrostatics. PET-MAD's energies favour large dipoles more than r²SCAN's do, so it probably exaggerates differences between layers. The slab's free faces can set its gap. The melt's height is fixed by an assumed volume for each oxide, which the added thickness mostly repeats.", "note": "This is one small glass. Its step scatters from glass to glass by 0.6 to 1.2 V, depending on the layer, so only the mean of many is a prediction. A state's shares are as the DFT code divides it among the atoms, and another division would give other shares.", "zero_of_the_shifts": "The blank only adds HfO₂ to HfO₂, which should shift nothing, yet its vacuum step lies 0.26 ± 0.05 V from that of the stack with no layer, for an unknown cause. So the zero of these shifts is unsure by about that much, and those from the blank were mostly more negative than the measured ones.", "threshold_shift_of_all_cells_V": {"mean": -0.718, "standard_error": 0.073, "cells": 128, "mean_from_the_stack_with_no_layer": -0.453}, "r2SCAN": {"vacuum_step_hafnia_less_silica_eV": -2.092, "slab_gap_eV": 3.623, "highest_filled_state_shares": {"Si": 0.01, "O": 0.7, "Hf": 0.01, "Pb": 0.27, "Ta": 0.0}, "lowest_empty_state_shares": {"Si": 0.0, "O": 0.41, "Hf": 0.3, "Pb": 0.17, "Ta": 0.12}, "threshold_shift_V": 0.314, "largest_force_left_eV_per_angstrom": 0.091, "dopants": {"Pb": {"effective_coordination_number": 3.35, "oxygen_bond_angstrom": 2.371, "share_of_its_oxygens_on_Si": 0.42, "share_of_its_oxygens_on_Hf": 0.47}, "Ta": {"effective_coordination_number": 4.64, "oxygen_bond_angstrom": 1.919, "share_of_its_oxygens_on_Si": 0.1, "share_of_its_oxygens_on_Hf": 0.7}}, "Si_O_Si_bridges": 44, "oxygens_on_one_Si": 8, "O_O_bonds": 0}, "structure_from_the_learned_potentials": {"cell_angstrom": [10.5, 10.5, 30.0], "elements": "Si O O Si O O O O O O O O O O Si O O O O Si O Si O Si O O O Si O O Si O Si Si O O O O O Si O O Si Si Si Si Si O O O O O O Si Si O O O Si Si Si Si O O O O O O Si Si O O O O O Hf O O Hf Hf O O O Hf Hf O Hf O Hf O O Hf O O O O O O O O O O Hf Hf O Hf O Hf Hf Hf O O Hf O O O O O O O O Hf O O O O O O Hf O O Hf O Hf Hf O Hf O Hf Hf Hf O O O O O O Pb O O O O Ta Pb Pb Pb Ta Pb Pb O O O O", "tags": "0110000011001011011111110101001001100110111010111110011011000011000001101222211212122212221112222212212111211111211122111211212112221111222121221111111111111111111", "positions_angstrom": [[5.218, 5.362, 8.107], [2.873, 6.692, 10.269], [8.931, 5.11, 10.553], [4.324, 3.213, 6.218], [1.137, 1.319, 6.034], [6.629, 0.207, 6.237], [0.399, 10.289, 8.188], [4.559, 6.758, 7.548], [1.943, 3.894, 10.258], [4.448, 1.026, 13.523], [2.836, 3.386, 5.577], [2.194, 7.564, 6.764], [0.883, 8.504, 10.184], [7.838, 1.337, 8.354], [1.108, 2.806, 9.359], [0.391, 6.155, 9.517], [4.456, 1.588, 6.347], [8.847, 9.148, 9.574], [4.975, 7.177, 11.774], [0.02, 1.511, 11.534], [5.226, 5.515, 9.71], [4.748, 9.537, 9.446], [4.493, 10.202, 10.911], [8.54, 3.856, 11.456], [0.028, 6.51, 5.616], [7.558, 7.81, 11.461], [10.154, 7.907, 7.769], [1.292, 6.943, 10.615], [5.563, 3.87, 5.342], [4.366, 4.037, 7.641], [4.688, 1.01, 11.846], [4.326, 9.26, 6.396], [7.028, 4.199, 6.044], [9.345, 5.826, 9.154], [0.996, 6.528, 12.122], [3.38, 8.829, 8.76], [7.637, 2.713, 6.252], [6.209, 9.216, 13.164], [7.234, 1.244, 14.531], [1.472, 2.885, 6.313], [3.866, 4.776, 11.811], [6.093, 8.592, 9.479], [6.296, 7.751, 12.537], [0.607, 7.782, 6.446], [2.892, 3.503, 11.542], [0.201, 0.11, 6.567], [7.612, 8.121, 9.868], [7.851, 4.246, 12.842], [0.407, 0.67, 12.809], [8.059, 6.828, 9.027], [6.248, 1.522, 12.115], [1.792, 2.91, 7.904], [9.182, 0.542, 6.256], [4.222, 6.06, 10.886], [8.666, 1.954, 9.566], [9.522, 5.233, 7.666], [7.702, 2.945, 10.398], [1.203, 1.542, 10.4], [10.381, 8.952, 9.002], [7.81, 1.194, 6.752], [5.103, 0.162, 6.789], [3.623, 8.076, 7.335], [9.983, 2.814, 9.043], [9.219, 0.908, 10.711], [5.194, 0.178, 8.396], [0.514, 9.245, 5.732], [6.644, 5.122, 7.339], [0.252, 3.848, 5.84], [9.777, 5.136, 6.078], [5.943, 1.807, 13.734], [1.992, 3.267, 12.868], [8.309, 4.967, 5.356], [3.551, 4.737, 20.999], [5.37, 8.461, 22.833], [5.371, 5.742, 22.648], [1.873, 6.996, 24.23], [1.872, 5.743, 22.648], [6.642, 5.277, 18.392], [8.989, 0.449, 20.489], [5.368, 1.741, 24.222], [1.452, 4.53, 18.784], [3.618, 0.448, 24.586], [3.389, 1.714, 20.414], [7.119, 9.579, 23.119], [0.12, 4.334, 23.136], [1.867, 3.216, 22.84], [3.734, 8.665, 19.123], [7.116, 2.888, 24.656], [8.867, 1.741, 24.224], [8.87, 3.219, 22.843], [10.295, 7.27, 17.499], [0.002, 3.175, 19.084], [5.759, 2.679, 19.71], [7.119, 8.143, 24.652], [1.863, 0.493, 22.635], [8.874, 5.747, 22.655], [8.866, 0.494, 22.636], [1.872, 8.463, 22.832], [2.212, 7.214, 19.351], [0.117, 2.888, 24.658], [5.368, 0.49, 22.634], [9.064, 4.68, 18.771], [3.62, 4.331, 23.129], [7.282, 3.333, 18.707], [0.054, 4.418, 20.972], [5.276, 5.323, 20.222], [3.621, 8.145, 24.651], [1.768, 5.634, 20.474], [8.544, 6.313, 17.5], [0.154, 8.358, 19.223], [4.178, 5.164, 18.287], [5.124, 7.198, 19.645], [5.37, 6.995, 24.231], [10.084, 2.335, 17.356], [9.089, 10.492, 15.913], [5.012, 10.23, 18.817], [7.116, 0.446, 24.591], [3.623, 5.7, 24.603], [6.961, 7.496, 17.034], [8.587, 2.284, 19.753], [0.147, 6.95, 20.708], [3.621, 9.579, 23.115], [7.144, 4.761, 20.941], [8.27, 5.163, 15.859], [7.121, 5.7, 24.609], [1.847, 9.678, 18.941], [8.871, 8.466, 22.841], [8.499, 7.251, 19.392], [8.95, 5.788, 20.596], [5.37, 3.215, 22.837], [0.128, 5.7, 24.612], [1.866, 1.741, 24.223], [0.417, 1.647, 20.252], [5.192, 0.845, 20.449], [6.896, 4.952, 14.453], [5.264, 5.447, 15.797], [0.122, 9.581, 23.117], [0.115, 0.446, 24.592], [8.873, 6.998, 24.237], [1.954, 0.438, 20.549], [7.119, 4.333, 23.134], [3.659, 9.648, 20.996], [3.618, 2.889, 24.652], [0.125, 8.144, 24.651], [5.639, 3.28, 14.326], [7.104, 10.365, 20.865], [7.312, 2.392, 16.996], [1.561, 1.642, 14.462], [3.8, 2.196, 11.215], [9.926, 2.562, 14.642], [2.297, 4.047, 15.715], [6.698, 6.697, 13.688], [5.298, 6.463, 17.358], [7.3, 9.775, 17.493], [8.252, 10.101, 13.206], [0.551, 4.917, 13.571], [8.887, 1.805, 15.945], [1.957, 5.885, 16.952], [4.176, 3.32, 16.428], [0.108, 9.683, 21.016], [9.946, 3.062, 11.857], [9.219, 9.83, 18.841], [4.08, 7.883, 17.235]]}, "structure_after_r2SCAN": {"cell_angstrom": [10.5, 10.5, 30.0], "elements": "Si O O Si O O O O O O O O O O Si O O O O Si O Si O Si O O O Si O O Si O Si Si O O O O O Si O O Si Si Si Si Si O O O O O O Si Si O O O Si Si Si Si O O O O O O Si Si O O O O O Hf O O Hf Hf O O O Hf Hf O Hf O Hf O O Hf O O O O O O O O O O Hf Hf O Hf O Hf Hf Hf O O Hf O O O O O O O O Hf O O O O O O Hf O O Hf O Hf Hf O Hf O Hf Hf Hf O O O O O O Pb O O O O Ta Pb Pb Pb Ta Pb Pb O O O O", "tags": "0110000011001011011111110101001001100110111010111110011011000011000001101222211212122212221112222212212111211111211122111211212112221111222121221111111111111111111", "positions_angstrom": [[5.218, 5.362, 8.107], [2.862, 6.686, 10.281], [8.987, 5.088, 10.576], [4.324, 3.213, 6.218], [1.137, 1.319, 6.034], [6.629, 0.207, 6.237], [0.399, 10.289, 8.188], [4.559, 6.758, 7.548], [1.913, 3.888, 10.269], [4.438, 0.919, 13.438], [2.836, 3.386, 5.577], [2.194, 7.564, 6.764], [0.872, 8.502, 10.198], [7.838, 1.337, 8.354], [1.101, 2.8, 9.351], [0.403, 6.157, 9.503], [4.456, 1.588, 6.347], [8.847, 9.118, 9.592], [4.946, 7.168, 11.781], [0.008, 1.462, 11.501], [5.218, 5.511, 9.713], [4.752, 9.518, 9.424], [4.45, 10.152, 10.885], [8.539, 3.83, 11.446], [0.028, 6.51, 5.616], [7.526, 7.78, 11.479], [10.154, 7.907, 7.769], [1.284, 6.941, 10.616], [5.563, 3.87, 5.342], [4.366, 4.037, 7.641], [4.653, 0.979, 11.77], [4.326, 9.26, 6.396], [7.028, 4.199, 6.044], [9.359, 5.812, 9.16], [0.969, 6.492, 12.115], [3.38, 8.829, 8.76], [7.637, 2.713, 6.252], [6.247, 9.124, 13.26], [7.238, 1.136, 14.419], [1.472, 2.885, 6.313], [3.851, 4.754, 11.808], [6.1, 8.579, 9.473], [6.271, 7.689, 12.566], [0.607, 7.782, 6.446], [2.884, 3.475, 11.529], [0.201, 0.11, 6.567], [7.608, 8.098, 9.88], [7.843, 4.191, 12.834], [0.388, 0.582, 12.746], [8.058, 6.794, 9.061], [6.218, 1.464, 12.004], [1.792, 2.91, 7.904], [9.182, 0.542, 6.256], [4.208, 6.044, 10.887], [8.665, 1.956, 9.552], [9.522, 5.233, 7.666], [7.698, 2.954, 10.376], [1.196, 1.525, 10.375], [10.381, 8.952, 9.002], [7.81, 1.194, 6.752], [5.103, 0.162, 6.789], [3.623, 8.076, 7.335], [9.98, 2.819, 9.032], [9.205, 0.895, 10.677], [5.194, 0.178, 8.396], [0.514, 9.245, 5.732], [6.644, 5.122, 7.339], [0.252, 3.848, 5.84], [9.777, 5.136, 6.078], [5.944, 1.675, 13.626], [2.0, 3.199, 12.856], [8.309, 4.967, 5.356], [3.209, 4.342, 21.018], [4.999, 8.034, 22.868], [5.0, 5.315, 22.684], [1.502, 6.57, 24.266], [1.501, 5.316, 22.684], [6.33, 4.897, 18.385], [8.635, 0.045, 20.517], [4.997, 1.314, 24.257], [1.133, 4.095, 18.843], [3.247, 0.021, 24.622], [3.045, 1.279, 20.47], [6.748, 9.152, 23.154], [-0.251, 3.907, 23.171], [1.496, 2.789, 22.875], [3.383, 8.252, 19.144], [6.746, 2.461, 24.691], [8.496, 1.314, 24.26], [8.499, 2.792, 22.879], [9.97, 6.915, 17.557], [-0.327, 2.758, 19.15], [5.424, 2.235, 19.648], [6.748, 7.716, 24.688], [1.492, 0.066, 22.67], [8.503, 5.32, 22.69], [8.496, 0.067, 22.671], [1.501, 8.036, 22.867], [1.884, 6.786, 19.388], [-0.254, 2.461, 24.693], [4.997, 0.063, 22.67], [8.742, 4.279, 18.806], [3.249, 3.904, 23.164], [6.966, 2.943, 18.703], [-0.302, 3.995, 21.026], [4.92, 4.895, 20.187], [3.25, 7.718, 24.686], [1.416, 5.215, 20.512], [8.245, 5.956, 17.564], [-0.184, 7.95, 19.276], [3.879, 4.774, 18.202], [4.772, 6.777, 19.655], [5.0, 6.568, 24.266], [9.891, 1.934, 17.414], [8.88, 10.188, 15.869], [4.681, 9.804, 18.846], [6.746, 0.02, 24.627], [3.252, 5.273, 24.639], [6.688, 7.19, 17.111], [8.245, 1.872, 19.762], [-0.196, 6.517, 20.739], [3.25, 9.152, 23.15], [6.772, 4.333, 20.949], [8.071, 4.872, 15.874], [6.75, 5.273, 24.644], [1.498, 9.262, 18.979], [8.5, 8.039, 22.876], [8.159, 6.847, 19.469], [8.594, 5.364, 20.636], [4.999, 2.788, 22.872], [-0.243, 5.274, 24.647], [1.496, 1.314, 24.258], [0.06, 1.221, 20.324], [4.855, 0.43, 20.456], [6.775, 4.808, 14.401], [5.081, 5.216, 15.754], [-0.249, 9.154, 23.152], [-0.256, 0.019, 24.627], [8.502, 6.571, 24.272], [1.604, 0.018, 20.589], [6.748, 3.906, 23.169], [3.297, 9.204, 21.028], [3.247, 2.462, 24.688], [-0.246, 7.717, 24.686], [5.596, 3.134, 14.226], [6.746, 9.97, 20.902], [7.16, 2.055, 16.988], [1.556, 1.486, 14.433], [3.783, 2.18, 11.153], [9.889, 2.29, 14.711], [2.189, 3.658, 15.712], [6.632, 6.586, 13.687], [5.027, 6.148, 17.355], [7.025, 9.496, 17.426], [8.351, 9.865, 13.257], [0.487, 4.809, 13.464], [8.753, 1.515, 15.915], [1.679, 5.416, 16.999], [4.107, 3.022, 16.36], [-0.26, 9.258, 21.051], [9.938, 3.015, 11.87], [8.856, 9.435, 18.868], [3.755, 7.512, 17.252]]}, "run_times": ["melt and quench of 2 cells with the learned potential PET-MAD, 64 runs (163 atoms): 2,686 to 6,185 s each on 4 vCPUs (AMD EPYC).", "r²SCAN relaxation, 128 runs (163 atoms): 104 to 767 s each on 16 vCPUs (AMD EPYC, Intel Xeon).", "HSE06 single point, 4 runs (163 atoms): 394 to 766 s each on 16 vCPUs (AMD EPYC, Intel Xeon)."]}